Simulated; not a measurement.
{"formula": "CuTiPSe5", "space_group": "P-1", "property": "point defect", "of": {"defect": "interstitial Cu"}, "method": {"name": "DD-RSH-CAM supercell at one k-point, with the atoms held where r²SCAN+rVV10 left them after a search in PBEsol, and corrected for its size", "program": "VASP 6.6.1, with our DFT code for the band gap and the permittivities, and pydefect 0.10.1 for the correction"}, "notes": ["Charges from +3 to −1 were calculated, in a supercell of 96 atoms whose images lie 11.4 Å apart. There, at one mean-value k-point, away from Γ, VASP relaxed nine defect structures with PBEsol, and then, with r²SCAN+rVV10, the best at each charge that the defect held. A relaxation stops, often at its first step in the second functional, once it is predicted to gain under 4 meV more in the first or 8 meV in the second, and that gain is counted. One that runs out of steps may have up to 50 meV left. The size correction (after Kumagai and Oba) uses a static permittivity of 6.7 to 19.0 by axis, from our DFT code's perturbation theory with r²SCAN. That functional gives this crystal a direct gap of only 0.40 eV, so the permittivity is a rough one, from a coarse k-mesh that avoids the points of high symmetry.", "Where Cu has a partly filled d or f shell, its levels are less sure, since its structures and spins come from semilocal functionals, and a hybrid too can misplace such a shell.", "Each charge's spin was chosen at a k-point that splits degenerate levels, and in PBEsol unless another came close there, so a higher one may be the true one. Only its likeliest places were calculated, so a lower one may have been missed. Only the nearest neighbours are listed, so longer bonds may be left out.", "The remaining notes are on the crystal's structure and ground state.", "r²SCAN+rVV10 puts Cu's and Ag's filled d levels too high, so such a compound's gap is typically 0.6 to 1.1 eV too narrow, and can close."], "caution": "Some of these results are doubtful; see the notes after them.", "structure": {"cell": {"a": 7.29, "b": 7.202, "c": 15.276, "alpha": 78.32, "beta": 89.96, "gamma": 76.75}, "sites": [["Cu", "2i", 0.0355, 0.3471, 0.3714], ["Cu", "2i", 0.447, 0.732, 0.8628], ["Ti", "2i", 0.2256, 0.4997, 0.4998], ["Ti", "2i", 0.2727, 0.5028, 0.9999], ["P", "2i", 0.0649, 0.2148, 0.1554], ["P", "2i", 0.4636, 0.6578, 0.6478], ["Se", "2i", 0.0088, 0.4596, 0.8848], ["Se", "2i", 0.0616, 0.2289, 0.529], ["Se", "2i", 0.0925, 0.0806, 0.2943], ["Se", "2i", 0.1534, 0.8667, 0.9257], ["Se", "2i", 0.2516, 0.5549, 0.3283], ["Se", "2i", 0.275, 0.4438, 0.6717], ["Se", "2i", 0.3191, 0.1395, 0.0716], ["Se", "2i", 0.4122, 0.8996, 0.7113], ["Se", "2i", 0.4393, 0.7597, 0.4997], ["Se", "2i", 0.4754, 0.612, 0.1003]], "relaxed_in": "r²SCAN+rVV10", "starting_structure": "a guess, made by putting other elements into another crystal's structure, and relaxing or resizing it with learned potentials"}, "values": {"host_band_gap_eV": 1.15, "stable_charges": [1, 0], "transition_levels": [{"charges": "+1/0", "above_valence_band_eV": 0.48, "below_conduction_band_eV": 0.67}]}, "ground_state": {"method": "r²SCAN+rVV10", "program": "our DFT code", "energy_above_hull_meV_per_atom": 0, "magnetic_order": "none"}, "notes_on_the_results": {"notes": ["Those differ slightly, which adds to the error of any difference between the runs, and can by itself fail a check.", "VASP then ran DD-RSH-CAM on three of the defect's structures and on the perfect cell, with the atoms held. Those are the states that were stable in r²SCAN or might become so, with any other spin that lay lowest in PBEsol but that neither of the two could hold, and the hybrid hasn't tested any other charge. The valence-band top is the perfect cell's highest level, moved by r²SCAN's step from its k-point to the true top, and the gap of 1.1 eV is DD-RSH-CAM's by our DFT code. DD-RSH-CAM's share of exact exchange falls from 100% at short range to 11% at long range, which is the inverse of the crystal's electronic permittivity, and is half way between at 0.4 Å. Where a band edge is made of d levels whose shell isn't full, DD-RSH-CAM's gap can be far too wide: by 1 to 3 eV in the monoxides from MnO to NiO (Liu et al., 2020, J. Phys.: Condens. Matter 32, 015502). In our tests it is 0.7 eV too wide in TiO₂, whose shell is empty, and in LiCoO₂, whose cobalt has no moment, it is 6.5 eV where HSE06 gives 4.2. In our tests DD-RSH-CAM gives Cu₂O its measured gap, but makes those of CuCl, CuBr and CuI 0.5 to 0.8 eV too wide.", "As the Fermi level rises through the gap, the defect's charge goes from +1 to 0. (+1/0) lies 0.48 eV above the valence-band top and 0.67 eV below the conduction-band bottom. No negative state was found to be stable in the gap.", "Counting from the valence-band top, the study from r²SCAN+rVV10's energies, in HSE06's gap of 0.9 eV, has (+1/0) at 0.53 eV. That puts (+1/0) 0.41 eV below HSE06's conduction-band bottom.", "At a charge of +1, it has 3 Se at 2.27 to 2.38 Å. At a charge of 0, with one unpaired electron and 80% of the atoms' spin on two Ti, it has 3 Se at 2.25 to 2.35 Å."], "on_the_method": {"known_error": "This sort of defect wasn't checked systematically, but donors' levels deeper than 0.1 eV were 0.4 eV from measured ones on average, and anion vacancies' 0.2 eV."}}, "run_times": {"this_property": ["Our DFT code, r²SCAN DFPT permittivity and Born charges with their ground state (32 atoms, 60 k-points, 120-point k-mesh for the density and further k-points of its own for the field's response): 12 min on 32 vCPUs (Intel Xeon).", "Our DFT code, RPA@r²SCAN dielectric matrix at one q-point with its ground state (32 atoms, 2 k-points, 3,186 empty bands, 100 eV screening cutoff): 10 min on 16 vCPUs (Intel Xeon).", "Our DFT code, DD-RSH-CAM single point (32 atoms, 12 k-points): 10 min on 32 vCPUs (Intel Xeon).", "Our DFT code, DD-RSH-CAM's screened stand-in single point with band energies (32 atoms, 12 k-points, bands at 2 k-points): 12 min on 32 vCPUs (Intel Xeon).", "Our DFT code, r²SCAN single point, 2 runs (32 atoms): 12 s (16 k-points) and 31 s (60 k-points) on 16 vCPUs (AMD EPYC).", "Our DFT code, r²SCAN single point with band energies, 3 runs (32 atoms): from 21 s (24 k-points, bands at 4 k-points) to 87 s (36 k-points, bands at 134 k-points) on 16 vCPUs, summing to 2.4 min.", "Our DFT code, HSE06 single point with band energies (32 atoms, 12 k-points, bands at 2 k-points): 5.8 min on 32 vCPUs (Intel Xeon).", "Our DFT code, HSE06 single point (32 atoms, 12 k-points): 4.2 min on 32 vCPUs (Intel Xeon).", "Our DFT code, r²SCAN DFPT permittivity and Born charges with their ground state (32 atoms, 12 k-points): 32 min on 16 vCPUs (AMD EPYC).", "Our DFT code, r²SCAN DFPT Γ-point phonons with their ground state (32 atoms, 12 k-points): 2.6 min on 16 vCPUs (AMD EPYC).", "pydefect, finite-size charge corrections, 20 runs: 2 to 4 s each on 4 vCPUs, summing to 54 s.", "Its runs, timed or not, include those on the perfect crystal, and the semilocal search for the defect's structures."]}}